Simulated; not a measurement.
{"formula": "Ba2AsTe4", "space_group": "P2_1/m", "property": "band gap", "method": {"name": "HSE06, without phonons or spin–orbit coupling, but for the values that name the coupling", "program": "dft", "known_error": "In our tests HSE06 closed several narrow gaps, of up to 0.3 eV, and an optical one of 0.75 eV. A zero can also be false where the real crystal has a lower symmetry."}, "notes": ["The calculation keeps the crystal's symmetry, so it could miss a gap that needs orbitals or charges to order, or atoms to pair."], "values": {"band_gap_eV": 0.0, "band_gap_with_spin_orbit_eV": 0.0}, "structure": {"cell": {"a": 7.728, "b": 7.536, "c": 9.001, "beta": 105.63}, "sites": [["Ba", "2e", 0.2221, 0.25, 0.0434], ["Ba", "2e", 0.2886, 0.25, 0.5802], ["As", "2e", 0.7489, 0.25, 0.6819], ["Te", "2e", 0.6127, 0.25, 0.3495], ["Te", "2e", 0.6386, 0.25, 0.9565], ["Te", "4f", -0.0173, 0.5037, 0.7264]], "relaxed_in": "r²SCAN+rVV10", "starting_structure": "a calculated one from the Alexandria database"}, "ground_state": {"method": "r²SCAN+rVV10", "program": "dft", "energy_above_hull_meV_per_atom": 96, "band_gap_eV": 0.0, "band_gap_with_spin_orbit_eV": 0.0, "magnetic_order": "none"}, "notes_on_the_results": {"notes": ["When HSE06 is made self-consistent with spin–orbit coupling, there is still no gap."]}, "run_times": {"this_property": ["HSE06 single point with band energies (14 atoms, 30 k-points, bands at 12 k-points): 42 s on 32 vCPUs (Intel Xeon).", "r²SCAN+SOC single point with band energies (14 atoms, 60 k-points, with a search for the band edges over many further k-points): 56 s on 16 vCPUs (Intel Xeon).", "HSE06+SOC single point with band energies (14 atoms, 30 k-points, bands at 4 k-points): 21 min on 8 vCPUs (Intel Xeon).", "r²SCAN single point (14 atoms, 3×3×3 k-mesh): 10 s on 4 vCPUs (AMD EPYC).", "r²SCAN single point (14 atoms, 200 k-points): 21 s on 16 vCPUs (Intel Xeon).", "r²SCAN single point with band energies (14 atoms, 96 k-points, bands at 160 k-points): 28 s on 16 vCPUs (Intel Xeon).", "Together these used 3.6 vCPU-hours."]}}